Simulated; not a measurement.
{"property": "adsorption energy", "adsorbate": "HCl", "adsorbate_name": "hydrogen chloride", "adsorbate_formula": "HCl", "surface": "bare W(110)", "series": ["Adsorption of the hydrides of Si, P, S and Cl on bare W(110), changing the element", "Adsorption of the hydrogen halides on bare W(110), changing the halogen", "Adsorption of chlorinating gases on bare W(110), changing the gas", "Adsorption of HCl on the close-packed faces of bare metals, changing the metal", "Adsorption of HCl on the metals, nitrides and oxides that meet in selective deposition, changing the surface"], "definition": "The energy of the slab with one adsorbate, less those of the relaxed clean slab and the free adsorbate, so that a negative one means binding. It has no zero-point, thermal or spin–orbit term.", "method": "Plane-wave PAW DFT, with a dipole correction and Gaussian smearing of 0.2 eV, extrapolated to none. r²SCAN+rVV10 relaxed the slabs at a cutoff of 570 eV with a Γ-centred 3×3 mesh. rev-vdW-DF2, vdW-DF2 and RPBE each relaxed the lowest structure and its references again, with no search of its own (so a looser form may be lower in it) and with the slab scaled to its own lattice, at 510 eV (570 for vdW-DF2). The free adsorbate is in a box, at Γ with 0.01 eV of smearing. The DFT code's cutoffs are the middle of a smooth edge, and its single points have its search for lower electronic states. The slab's runs have no spin.", "slab": "The slab was cut from the bulk crystal, with 4 atomic layers. The lowest 2 are held at the bulk's places. Its cell has 64 W, and one adsorbate on one side, which is 0.88 per nm².", "search": "The learned potential PET-MAD with D3 and another learned potential proposed poses from 208 starts and 40 further moves. DFT took a few steps in 12 trials, and went on to relax 7. The search was for the whole molecule, and didn't look for its reactions, whose products may lie much lower. Starts were put in contact, so a barrier may lie between the gas and a structure here.", "known_errors": "Against 16 measured energies of NH₃ and small organic molecules on Cu, Ag, Au and Pt, r²SCAN+rVV10 failed our check. It missed them by 0.22 eV on average (31% of their mean), always binding too strongly, and changes between like cases by 0.22 eV (42%). The other methods' errors in the energies were 11% in rev-vdW-DF2, 34% in vdW-DF2 and 55% in RPBE (4 cases). None of those adsorbates had Cl. Against the RPA on its own structures, on Cu, Ru, Mo and TiN, r²SCAN+rVV10 bound molecules more strongly by 0.42 eV on average (44%, in 38 cases), and atoms and radicals by 0.45 eV (12%, in 17). rev-vdW-DF2 did so by 21% and 13%. In 70 random cases, two searches that were at least as thorough as this one differed by over 0.05 eV in five (by up to 1.2 eV, or about 50%), and in a sixth only one of them found a minimum with the molecule whole. So a lower structure is missed in a few per cent or more. In 25 cases, 1.3 to 2 times the area moved the energy by 0.02 eV on average (1%), and 0.19 at most. On ten metallic faces two more held layers moved CO's and O's energies by 0.06 eV on average (2%), and by 0.13 at most.", "adsorption_energy_eV": {"r²SCAN+rVV10": -0.43, "rev-vdW-DF2": -0.34, "vdW-DF2": -0.17, "RPBE": -0.04}, "agreement": "The 4 functionals agree on the sign. They span 0.39 eV, or 91% of r²SCAN+rVV10's value.", "lower_product_from_another_start": {"about": "So in r²SCAN+rVV10 the whole adsorbate is at best metastable. The barrier to this wasn't calculated and may be high, and other products may lie lower.", "binding": "It is split into Cl (bonded to the surface's W) and H (bonded to the surface's W). Within the adsorbate 1 Cl–H bond opened.", "energy_from_the_same_zero_eV": {"r²SCAN+rVV10": -3.04, "rev-vdW-DF2": -2.71, "vdW-DF2": -2.22, "RPBE": -2.15}}, "in_r²SCAN+rVV10": {"geometry": {"about": "A bond here is a distance within 0.4 Å of the sum of two covalent radii, or 0.3 Å with H.", "binding": "Its Cl is bonded to 1 W of the surface.", "bonds_to_the_surface": {"adsorbate Cl to surface W": {"ang": [2.67], "bond_index_ICOBI": [0.26]}}, "height_of_its_lowest_Cl_over_the_outermost_W_ang": 2.74, "its_most_changed_bonds_free_and_adsorbed_ang": {"Cl–H": [[1.278, 1.294]]}, "largest_move_in_the_slab_but_for_H_ang": {"W": 0.07}, "shortest_distance_to_its_periodic_images_ang": 10.28}, "parts_of_the_energy_eV": {"straining_the_slab": 0.05, "straining_the_adsorbate": 0.0, "joining_the_two_in_those_shapes": -0.48}, "rVV10's_term_within_the_whole_eV": -0.18, "bader_charges_e": {"net_on_the_adsorbate's_atoms": 0.0, "at_its_closest_bonds_before_and_after": {"adsorbate Cl": [-0.29, -0.32], "surface W": [-0.06, 0.09]}}, "dipole_of_the_free_adsorbate_debye": 1.12, "work_function_clean_and_covered_eV": [4.99, 4.5], "d_band_centre_of_the_clean_site_from_the_fermi_level_eV": {"W": 0.0}, "vibrations": {"about": "Harmonic and unscaled. The slab is fixed but for atoms bonded to the adsorbate (unless 6.5 or more times as heavy as their partner), so some modes are partly the slab's. The zero-point change is with all of it fixed. The adsorbed list has only modes with over 12% of their kinetic energy on the adsorbate. Modes against the surface are rough, and those under 100 cm⁻¹ aren't listed.", "free_per_cm": [2974], "adsorbed_per_cm": [2771, 391, 144, 123, 116, 114], "change_of_zero_point_energy_on_adsorption_eV": 0.03}, "other_relaxed_structures": [{"binding": "Its Cl is bonded to 1 W of the surface.", "closest_bonds": ["adsorbate Cl to surface W, 2.73 Å"], "energy_from_the_same_zero_eV": -0.38}, {"binding": "Its Cl is bonded to 2 W of the surface.", "closest_bonds": ["adsorbate Cl to surface W, 2.70 Å", "adsorbate Cl to surface W, 2.74 Å"], "energy_from_the_same_zero_eV": -0.32}], "structure": {"about": "In Å, from the slab's nearest atom, with z along the outward normal.", "cell_ang": [[10.951, 0.0, 0.0], [-3.65, 10.325, 0.0], [0.0, 0.0, 24.0]], "adsorbate": ["Cl -0.05 -0.07 2.67", "H 0.68 0.97 2.94"], "nearest_atoms_of_the_slab": ["W 0.00 0.00 0.00", "W 1.83 2.59 -0.08", "W -0.91 2.60 -0.09", "W 2.75 0.01 -0.09", "W -2.75 0.00 -0.09", "W 0.91 -2.60 -0.09", "W -1.83 -2.59 -0.08", "W -0.91 -1.29 -2.24", "W 0.91 5.17 -0.07", "W 4.57 2.58 -0.07"]}}, "as_the_other_functionals_relaxed_it": {"rev-vdW-DF2": {"lattice_longer_by_percent": 0.3, "bond_from_its_Cl_to_W_ang": 2.69}, "vdW-DF2": {"lattice_longer_by_percent": 2.7, "binding": "Its Cl is near enough to the surface's W for a long or partial bond.", "distance_from_its_Cl_to_W_ang": 3.2}, "RPBE": {"lattice_longer_by_percent": 1.1, "binding": "No atom of it is within bonding distance of the surface, and it has no ordinary hydrogen bond.", "distance_from_its_H_to_W_ang": 3.33}}, "orbital_levels_from_the_vacuum_eV": {"about": "An empty level within 1.2 eV of the vacuum is left out.", "r²SCAN+rVV10": {"free_adsorbate": {"highest_filled": -8.34}}}, "runs_below": "They are those on the slab with its adsorbate, and any that ran out of memory. The references' had like inputs, and are left out with their warnings. The first steps were stopped after six on purpose, which the DFT code can call a failure.", "run_times": ["relaxations with a learned potential, and not DFT, 2 runs (66 atoms): 2 to 21 s each on one shared H100.", "anneals by molecular dynamics, and relaxations with a learned potential, and not DFT (66 atoms): 22 s on one shared H100.", "search for poses with the learned potential PET-MAD-S 1.6.0 and D3 (66 atoms): 179 s on 16 vCPUs (Intel Xeon).", "r²SCAN+rVV10 first steps from several poses in the DFT code, 4 runs (66 atoms): 454 to 922 s each on 8 vCPUs (AMD EPYC).", "r²SCAN+rVV10 relaxation, 4 runs (66 atoms): 194 to 544 s each on 8 vCPUs (AMD EPYC).", "r²SCAN+rVV10 forces at displaced structures, for vibrations, in the DFT code (66 atoms): 1,354 s on 8 vCPUs (AMD EPYC).", "r²SCAN+rVV10 single point, 4 runs (66 atoms): 200 to 445 s each on 8 vCPUs (AMD EPYC).", "rev-vdW-DF2 relaxation, 2 runs (66 atoms): 118 to 148 s each on 8 vCPUs (AMD EPYC).", "rev-vdW-DF2 single point, 2 runs (66 atoms): 60 to 84 s each on 8 vCPUs (AMD EPYC).", "vdW-DF2 relaxation, 2 runs (66 atoms): 189 to 306 s each on 8 vCPUs (AMD EPYC).", "vdW-DF2 single point, 2 runs (66 atoms): 67 to 71 s each on 8 vCPUs (AMD EPYC).", "RPBE relaxation, 2 runs (66 atoms): 110 to 622 s each on 8 vCPUs (AMD EPYC).", "RPBE single point, 2 runs (66 atoms): 81 to 85 s each on 8 vCPUs (AMD EPYC)."]}